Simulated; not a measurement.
{"formula": "Fr2LiCeBr6", "space_group": "Fm-3m", "property": "orbital make-up of the electronic states", "method": {"name": "r²SCAN+U (U = 1 eV on Ce), with Löwdin's projections of the states", "program": "dft", "known_error": "We haven't tested it with a U on an f shell, and without a U another choice of orbitals often changes a share by 10 to 60% of itself, and typically moves a centre by 0.1 eV, or by 0.3 for an early metal's d and 0.7 for a metal's p."}, "notes": ["The DFT code projects the states on free atoms' orbitals, made orthogonal by Löwdin's method, and our own script averages over energy, so counts and shares are approximate.", "A shell's centre is the mean energy of the middle 80% of its filled states, over all its element's atoms, and its marks are the means around their 10% and 90% points. Its count includes its share of the bonds, so a formally empty shell has one too.", "Energies are from the valence-band top, and states are counted down to −12 eV, or −17 for Ce 5d and Br 4p. A shell may have gaps between its marks, so its centre is a mean and needn't be a level. Weight in a distant band can pull a mark far out, and the centre too.", "The U lowers the filled states of the shell that it acts on and raises the empty ones, so these figures depend on its size.", "The shares of the highest filled and the lowest empty state are means over any states that are degenerate with them. Those within 0.3 eV can differ, since a flatter band nearby can outweigh that state.", "The rest of the states lies in shells that aren't named, such as most elements' outer s, or in no orbital, as between the atoms. Most metals' empty p shells aren't projected on, so their neighbours' counts and shares take in part of that weight.", "The d shell of Ce is wide enough to take in part of the neighbours' states, so its weight in the filled states can be too high.", "These states are calculated without spin–orbit coupling, which would split Br 4p and Ce 4f.", "The remaining notes are on the crystal's structure and ground state.", "Nearly all the compounds of Fr from which the hull is built are copies of like elements' compounds, so a missing competing phase is likelier than usual.", "In our tests on UO₂, CeO₂ and CeF₃, the gap in r²SCAN+U was about 1 to 3 eV too narrow (against the measured gaps in Chen and Kaltsoyannis, J. Phys. Chem. C 126, 11426, 2022; Lukens et al., Chemical Science, 2023; and Itoh et al., Journal of Luminescence, 2009).", "r²SCAN+U can choose the wrong magnetic order, or give one to a crystal that really has none."], "caution": "The crystal's structure or ground state is in some doubt; see the notes after the results.", "structure": {"cell": {"a": 11.332}, "sites": [["Fr", "8c", 0.25, 0.25, 0.25], ["Li", "4a", 0, 0, 0], ["Ce", "4b", 0.5, 0.5, 0.5], ["Br", "24e", 0.244, 0, 0]], "relaxed_in": "r²SCAN+U (U = 1 eV on Ce)", "starting_structure": "a guess, made by putting other elements into another crystal's structure, with its cell estimated from like compounds, by learned potentials and a fit to DFT's volumes"}, "values": {"filled_shells": {"Ce 5d": {"electrons_per_atom": 1.7, "centre_eV": null, "lower_mark_eV": null, "upper_mark_eV": -2.2}, "Ce 4f": {"electrons_per_atom": 1.2, "centre_eV": -0.16, "lower_mark_eV": -1.9, "upper_mark_eV": 0.0}, "Br 4p": {"electrons_per_atom": 5.6, "centre_eV": -2.31, "lower_mark_eV": -3.3, "upper_mark_eV": -1.6}}, "shares_within_0.3_eV_of_the_valence_band_top_percent": {"Ce 4f": 100}, "shares_within_0.3_eV_of_the_conduction_band_bottom_percent": {"Ce 4f": 96, "Br 4p": 3, "the rest": 1}, "shares_of_the_highest_filled_state_percent": {"Ce 4f": 100}, "shares_of_the_lowest_empty_state_percent": {"Ce 4f": 97, "Br 4p": 2, "the rest": 2}, "other_spins_edge_below_the_valence_band_top_eV": 1.31, "other_spins_edge_above_the_conduction_band_bottom_eV": 0.89, "top_and_bottom_have_opposite_spins": false}, "ground_state": {"method": "r²SCAN+U", "program": "dft", "energy_above_hull_meV_per_atom": 0, "magnetic_order": "ferromagnetic", "kind_of_order_is_decided_in_this_method": false}, "notes_on_the_results": {"notes": ["Part of Ce 5d lies far down, among the s bands, which pull its lower mark down to −14.2 eV, and can pull its centre too, which comes out at −4.02 eV, so neither is given as a value.", "The remaining notes are on the crystal's structure and ground state.", "The magnetic order is undecided, since the lowest states are too close to rank with confidence. The spins lie 8.0 Å or more apart and hardly couple, so they would be paramagnetic at all but the lowest temperatures.", "The electrons with a U may settle in several states, and this is the lowest that a search found in this cell."]}, "run_times": {"this_property": ["r²SCAN+U single point with density of states (10 atoms, 4×4×4 k-mesh, 9×9×9 k-mesh for the density of states, spin-polarised): 21 s on 16 vCPUs (Intel Xeon)."]}}